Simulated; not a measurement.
{"material": "amorphous SiO₂/largely crystalline HfO₂ with an oxide layer of 75% Ti and 25% Li", "family": "dipole layers between amorphous silica and largely crystalline hafnia", "design": {"dopant": "Li", "codopant": "Ti", "share": 75}, "added_cations_1e14_per_cm2": {"Li": 1.81, "Ti": 5.44}, "method": "Learned potentials made this structure. NEP89 quenched the two films, and PET-MAD relaxed them, and then, with every mass set to 25 u, melted the middle of the stack at 5000 K, held it at 3200 K for 4.5 ps, cooled it to 1400 K in 9 ps and then to 100 K, and relaxed it. r²SCAN at 500 eV (PAW, Γ point, dipole correction) then relaxed it for up to 12 steps, towards 0.12 eV/Å. Atoms tagged 0 stayed where the potentials put them, and those tagged 2 moved as one body. The undoped stacks' and crystalline oxides' values were calculated beforehand in the DFT code, with the same PAW files. A threshold shift is the vacuum step of a blank, which is the same stack with a layer of HfO₂, less this stack's.", "check_against_measurements": "This method missed its check: for six elements, differences between mean shifts were 0.32 V off, where 0.25 was allowed and predicting no change gives 0.44. That supports a large change's direction, and not its size. The other quantities are unchecked. No measured shift was compared for Li. Measured with Ti alone, in other stacks: about +0.25 V for 1 nm of its oxide (Maeng et al., Applied Physics Letters 96, 082905, 2010).", "limits": "There is no silicon channel, gate metal or fixed charge, and the layer was put at the interface by hand. The potentials have no explicit long-range electrostatics. PET-MAD's energies favour large dipoles more than r²SCAN's do, so it probably exaggerates differences between layers. The slab's free faces can set its gap. The melt's height is fixed by an assumed volume for each oxide, which the added thickness mostly repeats.", "note": "This is one small glass. Its step scatters from glass to glass by 0.6 to 1.2 V, depending on the layer, so only the mean of many is a prediction. A state's shares are as the DFT code divides it among the atoms, and another division would give other shares.", "zero_of_the_shifts": "The blank only adds HfO₂ to HfO₂, which should shift nothing, yet its vacuum step lies 0.26 ± 0.05 V from that of the stack with no layer, for an unknown cause. So the zero of these shifts is unsure by about that much, and those from the blank were mostly more negative than the measured ones.", "threshold_shift_of_all_cells_V": {"mean": -0.454, "standard_error": 0.077, "cells": 128, "mean_from_the_stack_with_no_layer": -0.189}, "r2SCAN": {"vacuum_step_hafnia_less_silica_eV": -1.415, "slab_gap_eV": 3.345, "highest_filled_state_shares": {"O": 0.95, "Si": 0.01, "Hf": 0.02, "Ti": 0.01, "Li": 0.0}, "lowest_empty_state_shares": {"O": 0.21, "Si": 0.0, "Hf": 0.05, "Ti": 0.74, "Li": 0.0}, "threshold_shift_V": 0.36, "largest_force_left_eV_per_angstrom": 0.11, "dopants": {"Li": {"effective_coordination_number": 4.0, "oxygen_bond_angstrom": 2.046, "share_of_its_oxygens_on_Si": 0.33, "share_of_its_oxygens_on_Hf": 0.78}, "Ti": {"effective_coordination_number": 4.5, "oxygen_bond_angstrom": 1.892, "share_of_its_oxygens_on_Si": 0.26, "share_of_its_oxygens_on_Hf": 0.7}}, "Si_O_Si_bridges": 44, "oxygens_on_one_Si": 8, "O_O_bonds": 0}, "structure_from_the_learned_potentials": {"cell_angstrom": [10.5, 10.5, 28.0], "elements": "O Si O O O Si Si Si Si O O Si O O Si O O Si O O O Si O O O O O Si Si Si O O O O O Si O Si O Si O O O Si Si O O O Si Si O O Si O Si O O O O O O Si O O Si O O O O O O Si Hf O O Hf O Hf O Hf O O Hf O Hf O O O O O Hf Hf Hf O O Hf O O O Hf O Hf O Hf O O O O Hf Hf Hf Hf O Hf O O O Hf O O O O O Hf O Hf O O O O Hf O O O O Hf O O O O O Hf O O O O Ti Ti O O Ti Ti Ti Ti O O O Li O O O O O O Li", "tags": "000101101000011110101101111000110100010111000001100111101000011001010111222211211122221111112221221122221111221112222112212122111112211121222211111111111111111111111", "positions_angstrom": [[9.705, 2.914, 5.124], [5.353, 4.503, 6.535], [2.316, 9.972, 5.649], [6.185, 3.506, 10.281], [0.91, 6.389, 7.465], [9.719, 7.186, 11.986], [4.275, 9.673, 12.75], [0.956, 6.766, 5.866], [10.399, 10.239, 14.211], [6.154, 0.969, 7.731], [7.594, 1.298, 5.562], [10.492, 2.656, 8.275], [0.578, 3.699, 7.179], [7.039, 8.695, 9.742], [4.783, 3.508, 9.424], [1.892, 7.387, 9.882], [1.838, 9.968, 10.136], [9.18, 1.547, 5.901], [5.202, 10.393, 10.09], [6.654, 5.392, 6.156], [0.919, 3.503, 11.397], [1.826, 8.574, 10.986], [1.204, 1.643, 8.653], [4.43, 5.734, 15.933], [8.586, 7.371, 13.152], [4.267, 0.825, 12.892], [8.493, 4.405, 11.146], [7.882, 5.614, 7.161], [3.874, 9.891, 6.186], [2.011, 6.292, 8.651], [10.395, 5.751, 12.375], [6.814, 6.132, 10.111], [5.508, 2.968, 6.018], [2.487, 5.023, 12.559], [10.183, 0.298, 5.551], [0.75, 9.684, 6.114], [4.953, 0.424, 5.483], [7.778, 7.301, 9.495], [9.308, 1.839, 7.5], [2.252, 4.381, 11.067], [9.922, 0.161, 10.078], [3.753, 3.792, 10.7], [0.666, 5.363, 5.042], [6.073, 1.426, 6.165], [3.725, 6.947, 6.348], [9.153, 5.271, 6.317], [5.13, 4.514, 8.156], [1.945, 4.947, 9.538], [9.815, 3.426, 11.082], [10.303, 4.247, 5.858], [4.221, 5.457, 5.891], [9.815, 3.364, 9.482], [0.782, 0.108, 9.121], [7.567, 0.289, 11.202], [7.36, 4.609, 9.993], [3.804, 10.355, 7.75], [9.345, 2.08, 11.808], [2.442, 7.147, 5.412], [4.506, 8.368, 6.111], [0.769, 9.697, 7.748], [0.193, 8.203, 5.649], [6.45, 9.697, 10.85], [5.711, 9.135, 12.153], [7.91, 7.113, 7.812], [4.909, 0.551, 8.7], [0.484, 8.256, 11.858], [7.689, 4.542, 8.382], [4.3, 2.045, 9.008], [3.37, 6.848, 7.944], [3.082, 8.869, 11.979], [9.121, 7.242, 10.421], [9.143, 0.517, 11.493], [0.961, 6.61, 22.519], [0.952, 2.608, 20.951], [0.96, 5.134, 21.135], [4.458, 1.356, 22.531], [9.915, 0.425, 15.686], [4.291, 1.718, 14.771], [2.71, 5.46, 22.951], [0.802, 2.508, 18.813], [4.667, 8.794, 17.115], [7.997, 4.104, 17.344], [6.208, 4.02, 21.425], [6.21, 0.208, 22.958], [0.957, 1.353, 22.531], [7.956, 10.387, 21.137], [6.199, 3.842, 19.324], [4.114, 0.671, 18.121], [6.502, 7.924, 15.265], [2.864, 8.911, 19.16], [6.149, 5.049, 17.027], [4.616, 2.464, 18.831], [7.959, 6.609, 22.522], [4.455, 7.857, 20.944], [0.958, 10.388, 21.13], [9.741, 5.379, 17.469], [2.707, 2.65, 22.905], [7.954, 2.61, 20.945], [0.765, 3.636, 17.128], [1.177, 1.935, 15.537], [6.211, 7.899, 22.899], [7.958, 1.358, 22.529], [4.46, 10.384, 21.142], [2.708, 4.018, 21.429], [9.762, 3.822, 19.29], [0.691, 8.943, 17.22], [2.857, 0.616, 15.684], [9.434, 1.38, 18.478], [6.208, 9.271, 21.427], [9.708, 9.274, 21.415], [6.024, 10.348, 17.396], [2.733, 4.845, 17.015], [6.306, 6.605, 18.277], [4.459, 6.604, 22.526], [2.702, 7.902, 22.896], [9.701, 2.654, 22.907], [7.954, 7.859, 20.936], [2.672, 9.811, 17.28], [6.213, 9.013, 19.275], [9.71, 5.465, 22.949], [4.458, 5.133, 21.136], [4.748, 3.508, 13.742], [9.709, 7.905, 22.886], [4.511, 7.65, 18.866], [4.455, 2.606, 20.946], [2.707, 9.27, 21.421], [2.685, 3.37, 19.063], [1.258, 0.938, 17.636], [10.09, 6.018, 15.204], [3.596, 5.986, 18.416], [8.02, 7.877, 18.688], [9.71, 0.21, 22.947], [6.209, 5.458, 22.95], [9.598, 9.198, 19.23], [1.066, 0.799, 13.878], [7.947, 2.773, 18.861], [2.704, 0.208, 22.95], [6.495, 1.405, 18.598], [7.958, 5.137, 21.134], [0.961, 7.859, 20.933], [6.206, 2.651, 22.9], [9.707, 4.022, 21.43], [2.685, 8.088, 15.953], [9.408, 6.456, 19.062], [4.7, 3.61, 17.216], [0.236, 8.692, 14.619], [8.023, 6.872, 14.934], [9.746, 10.239, 17.598], [8.601, 7.044, 16.811], [1.11, 6.232, 17.414], [0.985, 7.557, 15.892], [0.642, 5.056, 13.941], [4.703, 7.699, 15.143], [3.796, 5.062, 14.061], [7.114, 5.386, 15.238], [2.1, 5.638, 15.05], [5.785, 0.987, 15.795], [4.903, 2.634, 12.034], [9.425, 10.238, 12.889], [7.986, 9.635, 17.331], [4.547, 6.604, 13.624], [0.287, 3.408, 14.362], [2.85, 3.155, 15.473], [4.289, 9.223, 14.293], [0.671, 7.621, 19.05]]}, "structure_after_r2SCAN": {"cell_angstrom": [10.5, 10.5, 28.0], "elements": "O Si O O O Si Si Si Si O O Si O O Si O O Si O O O Si O O O O O Si Si Si O O O O O Si O Si O Si O O O Si Si O O O Si Si O O Si O Si O O O O O O Si O O Si O O O O O O Si Hf O O Hf O Hf O Hf O O Hf O Hf O O O O O Hf Hf Hf O O Hf O O O Hf O Hf O Hf O O O O Hf Hf Hf Hf O Hf O O O Hf O O O O O Hf O Hf O O O O Hf O O O O Hf O O O O O Hf O O O O Ti Ti O O Ti Ti Ti Ti O O O Li O O O O O O Li", "tags": "000101101000011110101101111000110100010111000001100111101000011001010111222211211122221111112221221122221111221112222112212122111112211121222211111111111111111111111", "positions_angstrom": [[9.705, 2.914, 5.124], [5.353, 4.503, 6.535], [2.316, 9.972, 5.649], [6.238, 3.51, 10.267], [0.91, 6.389, 7.465], [9.912, 7.141, 11.767], [4.455, 9.737, 12.641], [0.956, 6.766, 5.866], [10.577, 10.163, 13.941], [6.154, 0.969, 7.731], [7.594, 1.298, 5.562], [10.492, 2.656, 8.275], [0.578, 3.699, 7.179], [7.284, 8.743, 9.753], [4.838, 3.502, 9.404], [1.998, 7.364, 9.892], [1.92, 9.988, 10.071], [9.18, 1.547, 5.901], [5.269, 10.302, 10.02], [6.654, 5.392, 6.156], [1.015, 3.412, 11.311], [1.971, 8.61, 10.925], [1.204, 1.643, 8.653], [4.669, 5.632, 15.594], [8.761, 7.314, 12.89], [4.528, 0.881, 12.778], [8.531, 4.402, 11.164], [7.882, 5.614, 7.161], [3.874, 9.891, 6.186], [2.011, 6.292, 8.651], [10.593, 5.694, 12.087], [6.913, 6.17, 10.138], [5.508, 2.968, 6.018], [2.587, 5.024, 12.403], [10.183, 0.298, 5.551], [0.75, 9.684, 6.114], [4.953, 0.424, 5.483], [7.888, 7.3, 9.466], [9.308, 1.839, 7.5], [2.298, 4.336, 10.951], [9.953, 0.16, 10.032], [3.807, 3.821, 10.619], [0.666, 5.363, 5.042], [6.073, 1.426, 6.165], [3.725, 6.947, 6.348], [9.153, 5.271, 6.317], [5.13, 4.514, 8.156], [1.928, 4.915, 9.462], [9.882, 3.451, 11.074], [10.303, 4.247, 5.858], [4.221, 5.457, 5.891], [9.826, 3.392, 9.472], [0.812, 0.11, 9.104], [7.587, 0.435, 11.107], [7.414, 4.627, 10.004], [3.804, 10.355, 7.75], [9.428, 2.098, 11.801], [2.442, 7.147, 5.412], [4.506, 8.368, 6.111], [0.769, 9.697, 7.748], [0.193, 8.203, 5.649], [6.576, 9.734, 10.78], [5.882, 9.13, 12.08], [7.91, 7.113, 7.812], [4.909, 0.551, 8.7], [0.609, 8.279, 11.758], [7.689, 4.542, 8.382], [4.333, 2.029, 9.051], [3.37, 6.848, 7.944], [3.238, 8.935, 11.889], [9.324, 7.163, 10.218], [9.174, 0.564, 11.419], [1.272, 6.566, 22.08], [1.263, 2.564, 20.512], [1.271, 5.089, 20.696], [4.769, 1.312, 22.093], [10.19, 0.417, 15.391], [4.659, 1.868, 14.644], [3.021, 5.416, 22.512], [1.082, 2.434, 18.396], [4.957, 8.687, 16.737], [8.282, 4.034, 16.936], [6.519, 3.975, 20.986], [6.521, 0.164, 22.519], [1.268, 1.309, 22.092], [8.267, 10.343, 20.698], [6.467, 3.792, 18.843], [4.443, 0.554, 17.718], [6.769, 7.939, 14.961], [3.173, 8.834, 18.737], [6.384, 4.923, 16.703], [4.93, 2.346, 18.373], [8.27, 6.565, 22.083], [4.766, 7.813, 20.505], [1.269, 10.344, 20.691], [10.0, 5.294, 17.1], [3.018, 2.606, 22.467], [8.265, 2.565, 20.507], [0.991, 3.551, 16.733], [1.443, 1.864, 15.141], [6.522, 7.855, 22.46], [8.269, 1.314, 22.091], [4.77, 10.34, 20.704], [3.019, 3.974, 20.991], [10.047, 3.77, 18.872], [0.988, 8.863, 16.883], [3.168, 0.7, 15.359], [9.741, 1.325, 18.128], [6.519, 9.227, 20.988], [10.018, 9.23, 20.977], [6.365, 10.237, 16.978], [2.92, 4.8, 16.669], [6.627, 6.532, 17.905], [4.77, 6.56, 22.088], [3.013, 7.858, 22.458], [10.012, 2.61, 22.469], [8.265, 7.815, 20.498], [2.977, 9.736, 16.884], [6.516, 8.945, 18.857], [10.02, 5.42, 22.51], [4.769, 5.089, 20.697], [5.051, 3.555, 13.459], [10.02, 7.86, 22.448], [4.839, 7.557, 18.457], [4.766, 2.561, 20.507], [3.018, 9.226, 20.983], [3.005, 3.294, 18.536], [1.541, 0.837, 17.278], [10.348, 5.935, 14.919], [4.016, 5.822, 18.014], [8.32, 7.81, 18.296], [10.021, 0.166, 22.508], [6.52, 5.414, 22.511], [9.907, 9.138, 18.849], [1.279, 0.657, 13.533], [8.242, 2.69, 18.431], [3.015, 0.163, 22.511], [6.812, 1.309, 18.191], [8.269, 5.092, 20.695], [1.272, 7.814, 20.494], [6.516, 2.606, 22.462], [10.018, 3.977, 20.992], [2.936, 8.011, 15.619], [9.699, 6.388, 18.689], [5.146, 3.262, 16.603], [0.408, 8.621, 14.359], [8.224, 6.838, 14.649], [10.077, 10.178, 17.261], [8.89, 6.994, 16.456], [1.398, 6.145, 17.126], [1.236, 7.472, 15.558], [0.886, 4.992, 13.657], [4.971, 7.648, 14.833], [4.035, 5.042, 13.781], [7.317, 5.35, 14.932], [2.307, 5.672, 14.767], [6.178, 0.884, 15.418], [5.249, 2.546, 11.873], [9.457, 10.198, 12.757], [8.325, 9.561, 16.945], [4.76, 6.597, 13.307], [0.508, 3.338, 14.047], [3.062, 3.24, 15.105], [4.486, 9.224, 14.158], [0.973, 7.529, 18.631]]}, "run_times": ["melt and quench of 2 cells with the learned potential PET-MAD, 64 runs (165 atoms): 2,270 to 5,485 s each on 4 vCPUs (AMD EPYC, Intel Xeon).", "r²SCAN relaxation, 128 runs (165 atoms): 124 to 843 s each on 16 vCPUs (AMD EPYC, Intel Xeon).", "HSE06 single point, 4 runs (165 atoms): 485 to 1,230 s each on 16 vCPUs (AMD EPYC, Intel Xeon)."]}